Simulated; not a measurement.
{"material": "CaNiIn4", "space_group": "Cmcm (63)", "method": "Plane-wave PAW DFT in our DFT code, on a perfect, fully ordered crystal, which may really be disordered, or stable only at another pressure or temperature. The main method, r²SCAN, relaxed it at 0 K within its space group, and searched its primitive cell for a lower electronic or magnetic state. Its Fermi surface is in r²SCAN, PBEsol, LAK (the meta-GGA of Lebeda, Aschebrock and Kümmel), HSE06 and r²SCAN with spin–orbit coupling, all from that structure and any moments, with no further search. Spin–orbit coupling is left out unless it's named. The interpolated bands were cut into sheets at a row of energies, for a thermal mean at 295 K, and Chambers's formula was summed over the electrons' semiclassical orbits on them, without magnetic breakdown. Except in any section on phonons, the scattering isn't calculated. Every state is assumed to have either the same mean free path λ or the same relaxation time, whose size then cancels from the weak-field Hall coefficient. In r²SCAN, PBEsol and r²SCAN with spin–orbit coupling the sheets are the program's coarser ones, since the run with the usual ones failed. The Hall tensors for assumed scattering in r²SCAN, PBEsol and r²SCAN with spin–orbit coupling, at 295 K, and any bands' parts of them, come instead from further runs, in which our own code summed the weak-field limit of Chambers's formula over the sheets' triangles, with no orbits. Those sheets were cut at the usual accuracy, though in PBEsol and r²SCAN with spin–orbit coupling without the program's optional refinement.", "definitions": "The Hall tensor R is that of E = (R B) × J, and is negative for electrons. Its mean is a third of its trace. The Hall density is 1/|eR|, from that mean, and counts the carriers only for a single round pocket. ρλ is the resistivity times an equal path, and its mean is that of the mean conductivity. The Hall mobility is the size of the mean R over the mean resistivity, so in an anisotropic metal it mixes directions. It's left out where the anisotropy is extreme, or puts it above the mobility for every choice of axes. The ballistic conductance is per area of the named plane. x lies along a, y in the plane of a and b, and z at right angles to both.", "tests": "Our tests, as shares of a Hall tensor's largest component (or of 0.5e-10 m³/C, if that is more), for assumed scattering: in the main method, finer meshes and sheets moved about 4,000 metals' tensors at 0 K by a median 0.3%, about one in 100 by over 10%, and the worst by 56%. Our own sum over the triangles stands in for the orbits where the usual sheets failed, where ρλ differs over tenfold between directions, or where the tensors at 0 and 295 K lie very far apart. In PBEsol, VASP with BoltzTraP2 repeated 131 cells of up to 8 atoms within a median 2.5% for equal paths and 5% for equal times, though a tenth were over about 20% off, and the worst 73%. The finer settings moved the mean transverse magnetoresistance at 100 T nm by a median 0.3% of itself and up to 20%, where it's over 0.001%. HSE06's k-mesh is twice as coarse as the others', and neither it nor the phonons' meshes were tested.", "lab_check": "Our Hall coefficients missed their lab check, which was fixed beforehand for equal paths. In 15 nonmagnetic compounds at room temperature, two of them silicides and none an aluminide, the main method's differed from the measured ones by a median 59%, with one sign wrong, and 5 of 14 elements' signs were wrong too. For equal times the compounds' differed by 57%, with no sign wrong. With the phonons' own scattering they differed by 39%, with no sign wrong, in the 14 that gave a value. Most of the measurements are of films or were read off figures, and three doubtful ones were left out. Other studies of three of our worst misses, which we looked for only afterwards, differ from those used by up to tenfold and lie nearer to ours, so these figures may overstate our errors up to twofold.", "series": ["Crystals in Cmcm with 2+2+4 In, 2 Ni and 2 X in the primitive cell: Hall coefficients"], "doubts": ["Some of these results are doubtful; see the notes after them."], "with_the_phonons'_scattering": "Its phonons weren't calculated, so its stability is unchecked too.", "Hall_coefficient_at_295_K_for_assumed_scattering_1e-10_m3_C": {"r²SCAN": {"equal_mean_free_paths": {"field along a": 0.953, "field along b": 1.07, "field along c": 3.55, "mean": 1.86}, "equal_relaxation_times": {"field along a": 0.359, "field along b": 0.711, "field along c": 2.68, "mean": 1.25}}, "PBEsol": {"equal_mean_free_paths": {"field along a": 0.799, "field along b": 0.729, "field along c": 3.31, "mean": 1.61}, "equal_relaxation_times": {"field along a": 0.614, "field along b": 0.53, "field along c": 2.83, "mean": 1.32}}, "LAK": {"equal_mean_free_paths": {"field along a": 1.16, "field along b": 0.486, "field along c": 4.22, "mean": 1.95}, "equal_relaxation_times": {"field along a": -0.125, "field along b": 0.684, "field along c": 2.42, "mean": 0.992}}, "HSE06": {"equal_mean_free_paths": {"field along a": 1.18, "field along b": 1.22, "field along c": 3.92, "mean": 2.1}, "equal_relaxation_times": {"field along a": 0.089, "field along b": 0.932, "field along c": 2.48, "mean": 1.17}}, "r²SCAN with spin–orbit coupling": {"equal_mean_free_paths": {"field along a": 0.86, "field along b": 1.12, "field along c": 3.48, "mean": 1.82}, "equal_relaxation_times": {"field along a": 0.102, "field along b": 0.821, "field along c": 2.47, "mean": 1.13}}}, "its_mean_for_equal_paths": {"sign": "All 5 methods with a value have it positive, though they share that assumption.", "range_across_methods_1e-10_m3_C": 0.49, "as_percent_of_their_mean_size": 26.0}, "from_that_mean": {"r²SCAN": {"sign": "as of holes", "Hall_density_1e22_per_cm3": 3.36, "Hall_density_per_atom": 0.752, "Hall_mobility_for_each_nm_of_path_cm2_V_s": 1.15}, "PBEsol": {"sign": "as of holes", "Hall_density_1e22_per_cm3": 3.87, "Hall_density_per_atom": 0.867, "Hall_mobility_for_each_nm_of_path_cm2_V_s": 1.02}, "LAK": {"sign": "as of holes", "Hall_density_1e22_per_cm3": 3.2, "Hall_density_per_atom": 0.716, "Hall_mobility_for_each_nm_of_path_cm2_V_s": 1.19}, "HSE06": {"sign": "as of holes", "Hall_density_1e22_per_cm3": 2.96, "Hall_density_per_atom": 0.664, "Hall_mobility_for_each_nm_of_path_cm2_V_s": 1.32}, "r²SCAN with spin–orbit coupling": {"sign": "as of holes", "Hall_density_1e22_per_cm3": 3.43, "Hall_density_per_atom": 0.767, "Hall_mobility_for_each_nm_of_path_cm2_V_s": 1.11}}, "by_band_in_r²SCAN_for_equal_paths": {"about": "The bands near the Fermi level, upwards in energy, but for those with next to no part. Two that a screw axis sticks together on a face of the zone count as one.", "bands": [{"percent_of_the_conductivity": 10.8, "part_of_the_mean_Hall_coefficient_1e-10_m3_C": 2.53}, {"percent_of_the_conductivity": 44.8, "part_of_the_mean_Hall_coefficient_1e-10_m3_C": 1.13}, {"percent_of_the_conductivity": 44.4, "part_of_the_mean_Hall_coefficient_1e-10_m3_C": -1.8}]}, "magnetoresistance": {"about": "The rise of the resistivity in a field, in % and to no finer than 0.001, for equal paths. It depends only on the field times the path. A mean is over fields and currents along x, y and z. These values have no lab check.", "transverse_mean": {"r²SCAN": {"100 T nm": 3.1, "1000 T nm": 65.0}, "PBEsol": {"100 T nm": 3.4, "1000 T nm": 66.0}, "LAK": {"100 T nm": 2.8, "1000 T nm": 62.0}, "HSE06": {"100 T nm": 3.1, "1000 T nm": 67.0}, "r²SCAN with spin–orbit coupling": {"100 T nm": 3.7, "1000 T nm": 76.0}}, "longitudinal_mean": {"r²SCAN": {"100 T nm": 1.2, "1000 T nm": 17.0}, "PBEsol": {"100 T nm": 1.3, "1000 T nm": 19.0}, "LAK": {"100 T nm": 1.0, "1000 T nm": 16.0}, "HSE06": {"100 T nm": 1.2, "1000 T nm": 17.0}, "r²SCAN with spin–orbit coupling": {"100 T nm": 1.0, "1000 T nm": 15.0}}, "in_r²SCAN_at_100_T_nm": {"field along x": {"current along x": 0.91, "current along y": 3.2, "current along z": 1.8}, "field along y": {"current along x": 2.1, "current along y": 1.3, "current along z": 3.2}, "field along z": {"current along x": 2.6, "current along y": 6.0, "current along z": 1.4}}}, "Fermi_surface": {"r²SCAN": {"rho_lambda_1e-16_ohm_m2": {"along a": 12.3, "along b": 21.8, "along c": 16.9, "mean": 16.1}, "mean_speed_1e5_m_s": 8.55, "ballistic_conductance_1e15_S_m2": {"(001)": 0.447, "(100)": 0.548, "(010)": 0.377, "(110)": 0.542, "(101)": 0.523, "(011)": 0.452, "(111)": 0.52}}, "PBEsol": {"rho_lambda_1e-16_ohm_m2": {"along a": 12.4, "along b": 20.5, "along c": 16.4, "mean": 15.7}, "mean_speed_1e5_m_s": 8.06, "ballistic_conductance_1e15_S_m2": {"(001)": 0.46, "(100)": 0.548, "(010)": 0.395, "(110)": 0.544, "(101)": 0.525, "(011)": 0.465, "(111)": 0.523}}, "LAK": {"rho_lambda_1e-16_ohm_m2": {"along a": 12.2, "along b": 23.7, "along c": 16.9, "mean": 16.3}, "mean_speed_1e5_m_s": 8.86, "ballistic_conductance_1e15_S_m2": {"(001)": 0.442, "(100)": 0.544, "(010)": 0.355, "(110)": 0.537, "(101)": 0.524, "(011)": 0.446, "(111)": 0.519}}, "HSE06": {"rho_lambda_1e-16_ohm_m2": {"along a": 12.1, "along b": 21.6, "along c": 16.7, "mean": 15.9}, "mean_speed_1e5_m_s": 10.0, "ballistic_conductance_1e15_S_m2": {"(001)": 0.453, "(100)": 0.556, "(010)": 0.383, "(110)": 0.549, "(101)": 0.53, "(011)": 0.456, "(111)": 0.527}}, "r²SCAN with spin–orbit coupling": {"rho_lambda_1e-16_ohm_m2": {"along a": 12.4, "along b": 22.1, "along c": 17.4, "mean": 16.3}, "mean_speed_1e5_m_s": 8.41, "ballistic_conductance_1e15_S_m2": {"(001)": 0.435, "(100)": 0.543, "(010)": 0.372, "(110)": 0.536, "(101)": 0.516, "(011)": 0.442, "(111)": 0.513}}}, "at_0_K": {"Hall_coefficient_1e-10_m3_C": {"r²SCAN": {"equal_mean_free_paths": {"field along a": 0.314, "field along b": 1.21, "field along c": 3.67, "mean": 1.73}, "equal_relaxation_times": {"field along a": 0.375, "field along b": 0.779, "field along c": 2.83, "mean": 1.33}}}, "largest_change_of_a_component_with_finer_meshes_and_sheets_in_r²SCAN": {"equal_mean_free_paths": {"1e-10_m3_C": 0.004, "percent_of_the_largest_component": 0.1}, "equal_relaxation_times": {"1e-10_m3_C": 0.007, "percent_of_the_largest_component": 0.2}}}, "copper_calculated_likewise": {"Hall_coefficient_at_295_K_1e-10_m3_C": {"with_the_phonons'_scattering": {"r²SCAN": -0.399, "PBEsol": -0.389, "RPBE": -0.477}, "equal_mean_free_paths": {"r²SCAN": -0.357, "PBEsol": -0.358, "LAK": -0.35, "HSE06": -0.375}, "equal_relaxation_times": {"r²SCAN": -0.452, "PBEsol": -0.453, "LAK": -0.444, "HSE06": -0.472}}, "transverse_magnetoresistance_at_100_T_nm_percent": {"r²SCAN": 0.027, "PBEsol": 0.027, "LAK": 0.027, "HSE06": 0.028}}, "structure_in_r²SCAN": {"conventional_cell": {"lengths_A": [4.4065, 16.6462, 7.3247], "angles_deg": [90.0, 90.0, 90.0]}, "primitive_vectors_A": [[2.2032, -8.3231, 0.0], [2.2032, 8.3231, 0.0], [0.0, 0.0, 7.3247]], "fractional_sites": [["Ca", 0.6248, 0.3752, 0.25], ["Ca", 0.3752, 0.6248, 0.75], ["Ni", 0.2737, 0.7263, 0.25], ["Ni", 0.7263, 0.2737, 0.75], ["In", 0.0, 0.0, 0.0], ["In", 0.0, 0.0, 0.5], ["In", 0.4275, 0.5725, 0.25], ["In", 0.5725, 0.4275, 0.75], ["In", 0.8119, 0.1881, 0.0486], ["In", 0.1881, 0.8119, 0.5486], ["In", 0.8119, 0.1881, 0.4514], ["In", 0.1881, 0.8119, 0.9514]]}, "notes_on_the_results": {"doubts": ["In HSE06 the program warned of a possible lower state, with a gap or unpaired spins, though true metals can get that warning too. None was searched for."]}, "run_times": ["r²SCAN relaxation of the crystal, with a search for lower electronic states, in our DFT code (12 atoms): 575 s on 32 vCPUs (Intel Xeon).", "r²SCAN Fermi sheets at 295 K, with their orbits in a magnetic field, in our DFT code, in which at least one calculation stopped for want of memory: 123 s on 16 vCPUs (AMD EPYC).", "r²SCAN Fermi sheets at 295 K, with their orbits in a magnetic field, in our DFT code (12 atoms): 110 s on 16 vCPUs (Intel Xeon).", "r²SCAN Fermi sheets at 0 K, with their orbits in a magnetic field, in our DFT code, 2 runs (12 atoms): 102 to 211 s each on 16 vCPUs (Intel Xeon).", "PBEsol Fermi sheets at 295 K, with their orbits in a magnetic field, in our DFT code, in which at least one calculation stopped for want of memory: 254 s on 16 vCPUs (Intel Xeon).", "PBEsol Fermi sheets at 295 K, with their orbits in a magnetic field, in our DFT code (12 atoms): 71 s on 16 vCPUs (Intel Xeon).", "LAK Fermi sheets at 295 K, with their orbits in a magnetic field, in our DFT code (12 atoms): 199 s on 16 vCPUs (AMD EPYC).", "HSE06 Fermi sheets at 295 K, with their orbits in a magnetic field, in our DFT code (12 atoms): 418 s on 16 vCPUs (AMD EPYC).", "r²SCAN with spin–orbit coupling Fermi sheets at 295 K, with their orbits in a magnetic field, in our DFT code, in which at least one calculation stopped for want of memory: 486 s on 16 vCPUs (Intel Xeon).", "r²SCAN with spin–orbit coupling Fermi sheets at 295 K, with their orbits in a magnetic field, in our DFT code (12 atoms): 198 s on 16 vCPUs (Intel Xeon).", "r²SCAN Fermi sheets at 295 K, for the sum over their triangles, in our DFT code (12 atoms): 321 s on 16 vCPUs (AMD EPYC).", "PBEsol Fermi sheets at 295 K, for the sum over their triangles, in our DFT code (12 atoms): 56 s on 16 vCPUs (Intel Xeon).", "r²SCAN with spin–orbit coupling Fermi sheets at 295 K, for the sum over their triangles, in our DFT code (12 atoms): 227 s on 16 vCPUs (AMD EPYC)."]}